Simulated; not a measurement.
{"formula": "NaLiHg2F6", "space_group": "R-3", "property": "Bader charges", "method": {"name": "r²SCAN, with Bader's analysis of the density", "program": "our DFT code", "known_error": "In our tests on over 100 crystals, our DFT code's and VASP's mean charges of an element differed by 0.01 e in the median, and by about 0.3 e at most, in perchlorates, where our DFT code's match a calculation with all the electrons."}, "notes": ["A Bader charge is not an oxidation state: in a salt it's usually smaller, and in an alloy it also counts how the atoms share the space.", "Our own script averages the atoms' charges, and gives any maximum of the density on a bond between two like atoms of a non-metal or metalloid to those atoms.", "The values leave out spin–orbit coupling.", "The remaining notes are on the crystal's structure and ground state.", "The gap of a halide in r²SCAN is typically 25 to 35% too narrow, by our tests.", "With spin–orbit coupling a gap in r²SCAN is usually too narrow, so it needn't be nearer the real one than the gap without."], "values": {"mean_charges_e": {"Na": 0.89, "Li": 0.92, "Hg": 1.31, "F": -0.74}, "mean_basin_volumes_Å3": {"Na": 7.3, "Li": 2.8, "Hg": 18.6, "F": 13.3}}, "structure": {"cell": {"a": 5.723, "c": 13.462}, "sites": [["Na", "3a", 0, 0, 0], ["Li", "3b", 0, 0, 0.5], ["Hg", "6c", 0, 0, 0.2681], ["F", "18f", 0.0318, 0.3021, 0.5845]], "relaxed_in": "r²SCAN", "starting_structure": "a calculated one from the Alexandria database"}, "ground_state": {"method": "r²SCAN", "program": "our DFT code", "energy_above_hull_meV_per_atom": 35, "magnetic_order": "none"}, "run_times": {"this_property": ["Our DFT code, r²SCAN single point with Bader charges (10 atoms, 7×7×7 k-mesh): 14 s on 4 vCPUs (Intel Xeon)."]}}